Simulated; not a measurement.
{"formula": "YTi0.25Al0.75O3", "space_group": "Pnma", "property": "random alloy", "of": {"alloy": "YTi1-xAlxO3", "x": 0.75}, "method": {"name": "r²SCAN+U (U = 1.4 eV on Ti) on a special quasirandom cell of 80 atoms, at 0 K and without the entropy of mixing; the gap is HSE06's without spin–orbit coupling, from that cell's highest filled level to its lowest empty one", "program": "The DFT code, and icet 4.0 for the arrangement", "known_error": "In our tests on seven magnetic oxides of Ti or V, HSE06's gap was 0.9 to 2.2 eV wider than the measured one."}, "notes": ["The gap is that of one small arrangement, whose outermost levels may lie on a few atoms, so it can differ in a larger cell.", "In our tests two codes' mixing energies differed by up to 1.3 meV per atom, which here would be 0.03 eV in the interaction parameter.", "HSE06 can hold up the moments of an open d shell, and open a false gap in a compound that is really a metal, or make a real gap far too wide.", "r²SCAN+U can choose the wrong magnetic order for an end member, or give one to a crystal that really has none.", "The cell holds only 4 Ti atoms, so it is a rough stand-in for a random alloy.", "The distances are means over each shared site's 6 nearest atoms.", "Our list of phases has no other structure of this formula, so none was compared."], "caution": "Some of these results are doubtful; see the notes after them.", "structure": {"cell": {"a": 5.454, "b": 7.427, "c": 5.221}, "sites": [["Y", "4c", 0.062, 0.25, 0.4843], [{"Ti": 0.25, "Al": 0.75}, "4a", 0, 0, 0], ["O", "4c", 0.4726, 0.25, 0.5949], ["O", "8d", 0.2002, 0.5486, 0.7004]], "relaxed_in": "r²SCAN+U", "starting_structure": "one between the relaxed YTiO3 and YAlO3, both begun in the structure of YTiO3, which is a measured one from the Crystallography Open Database"}, "values": {"band_gap_eV": 2.52, "mixing_energy_meV_per_atom": 14.5, "interaction_parameter_eV_per_shared_site": 0.386, "formation_energy_eV_per_atom": -3.679, "net_spin_moment_μB_per_atom": 0.05, "mean_sizes_of_spin_moments_in_atomic_spheres_μB": {"Ti": 0.66}, "density_g_per_cm3": 5.31, "volume_Å3_per_atom": 10.58, "volume_above_vegards_law_percent": 0.5, "mean_nearest_neighbour_distances_Å": {"Ti–O": 2.02, "Al–O": 1.92}}, "ground_state": {"method": "r²SCAN+U", "program": "dft", "energy_above_hull_meV_per_atom": 14}, "notes_on_the_results": {"notes": ["The cell's spins were started in the ferromagnetic order that was found for YTiO3, with its ions' orbitals filled as in the end members. No other start was tried, so a lower state may exist, and a real alloy's spins may be disordered. The mixing energy is taken from each end member's own lowest state, which for YAlO3 has no moments.", "A U can give moments to a compound with one d electron that really has none, as it does the metal SrVO₃, and VO₂, whose ions really pair. An end member here has similarly small moments, so the alloy's values may share that doubt.", "The structure is the supercell's average, in YTiO3's symmetry, and the atoms lie up to 0.14 Å from its sites. A learned potential took the relaxation's first steps, and DFT finished it.", "The formation energy is relative to hcp Y (ferromagnetic in r²SCAN, unlike the real metal; the moments lower it by about 40 meV per atom), fcc Al, Ti's fitted energy and O₂'s fitted energy."]}, "run_times": {"this_property": ["r²SCAN+U single point, 14 runs (spin-polarised): from 8 s (20 atoms, 36 k-points) to 3.4 min (80 atoms, 48 k-points) on 16 vCPUs, summing to 7.7 min.", "r²SCAN+U single point, 18 runs: from 7 s (20 atoms, 24 k-points, spin-polarised, light settings) to 7.1 min (40 atoms, 100 k-points, spin-polarised) on 4 vCPUs, summing to 15 min.", "r²SCAN+U search for the lowest filling of the orbitals, 2 runs (20 atoms, 18 k-points, spin-polarised, light settings): 13 to 68 s each on 4 vCPUs (Intel Xeon 6975P-C).", "r²SCAN+U relaxation (20 atoms, 90 k-points, spin-polarised, 8 steps): 5 s on one H100 GPU.", "r²SCAN+U relaxation (80 atoms, 3×3×3 k-mesh, spin-polarised, 5 steps): 4.7 min on 16 vCPUs (AMD EPYC).", "r²SCAN+U single point with band energies, 2 runs (20 atoms, 200 k-points, spin-polarised): 33 s (bands at 15 k-points) and 73 s (bands at 72 k-points) on 4 vCPUs.", "r²SCAN+U single point with band energies, 3 runs (spin-polarised): from 16 s (20 atoms, 200 k-points, bands at 10 k-points) to 6.8 min (80 atoms, 48 k-points, bands at 30 k-points) on 16 vCPUs, summing to 13 min.", "The learned potential PET-MAD, first guess at the structure, which DFT may not use (20 atoms): 10 s on 4 vCPUs (Intel Xeon).", "r²SCAN single point, 3 runs (20 atoms): from 13 s (54 k-points, spin-polarised) to 24 s (200 k-points) on 4 vCPUs (AMD EPYC), summing to 58 s.", "r²SCAN relaxation (20 atoms, 54 k-points, 5 steps): 8 s on 16 vCPUs (AMD EPYC).", "r²SCAN relaxation (20 atoms, 36 k-points, 6 steps): 12 s on 4 vCPUs (AMD EPYC).", "r²SCAN single point with band energies, 2 runs (20 atoms, 200 k-points): 8 s (bands at 12 k-points) and 12 s (bands at 80 k-points) on 16 vCPUs (AMD EPYC).", "The learned potential PET-OMat, relaxations of the shaken end members, with the choice of their supercell (80 atoms): 25 s on 4 vCPUs (Intel Xeon).", "icet and the learned potential PET-OMat, search for a special quasirandom structure, and its relaxation to start DFT from (80 atoms): 36 s on 4 vCPUs (Intel Xeon).", "HSE06 single point with band energies (80 atoms, 8 k-points, bands at 1 k-point, spin-polarised): 4.5 min on 32 vCPUs (AMD EPYC).", "Together these used 11 vCPU-hours and 5 s of an H100.", "Its runs, timed or not, include those on its pure end members."]}}